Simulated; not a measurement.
{"formula": "NbNiGa", "space_group": "P6_3/mmc", "property": "optical response and colour of a metal", "method": {"name": "r²SCAN", "program": "dft", "known_error": "In our tests on 21 metals, its reflectance near 633 nm missed the measured one by 4 percentage points in the median, but by 19 to 28 in copper, TiN and AuAl₂, and in an earlier test by 38 in VN."}, "notes": ["The spectrum is that of independent particles, without local fields or spin–orbit coupling. The free electrons' damping isn't calculated, but taken as 0.1 eV. The transitions between bands are smeared by 0.1 eV, and their lifetimes, which would smooth peaks and dips, are left out.", "A reflectance is a flat surface's at normal incidence, and the colour is that of its mirror reflection in daylight. They and ε are means over polarisations. The film is free-standing and has that mean ε, and the sunlight is AM1.5G. The sphere is far smaller than the wavelength, and a value for a range is a mean over photon energy.", "The lowest plasmon is taken as the first energy at which ε₁ rises through zero with an ε₂ under 2, or under 5 if that zero is sharp. The strongest peak of energy loss can lie far higher. Over 8 eV ε₁ often grazes zero, so the plasmon can be many eV wide, and another zero could have counted. Its energy hasn't been tested against measurement."], "values": {"unscreened_plasma_energy_of_free_electrons_eV": 4.75, "least_unscreened_plasma_energy_over_polarisations_eV": 2.96, "polarisation_of_plasmon_and_onset": "along c", "lowest_plasmon_eV": 19.04, "interband_onset_eV": null, "reflectance_percent": {"450 nm": 53, "550 nm": 52, "633 nm": 57, "650 nm": 58}, "permittivity_at_633_nm": {"ε1": 2.0, "ε2": 23}, "interband_ε2": {"0.5 eV": 35, "0.75 eV": 33, "1 eV": 32, "1.25 eV": 24, "1.5 eV": 22, "2 eV": 23, "3 eV": 16, "5 eV": 10}, "colour_CIELAB": {"L*": 78, "a*": 3, "b*": 1, "C*": 3}, "sunlight_absorbed_by_an_opaque_piece_percent": 42, "daylight_through_a_10_nm_film_percent": 22, "width_of_hyperbolic_range_eV": 0.0, "absorption_of_a_small_sphere_in_water_um2_per_um3": {"400 to 700 nm": 13, "700 to 1350 nm": 4.2}, "mean_interband_ε2_from_800_to_2500_nm": 29}, "structure": {"cell": {"a": 4.204, "c": 5.555}, "sites": [["Nb", "2a", 0, 0, 0], ["Ni", "2c", "1/3", "2/3", 0.25], ["Ga", "2d", "1/3", "2/3", 0.75]], "relaxed_in": "r²SCAN", "starting_structure": "a calculated one from the Alexandria database"}, "ground_state": {"method": "r²SCAN", "program": "dft", "energy_above_hull_meV_per_atom": 75, "magnetic_order": "none"}, "notes_on_the_results": {"notes": ["The free electrons' plasma energy is 4.75 eV (3.0 across c and 7.1 along c). The plasmon is given for light polarised along c, where the crystal conducts best. That polarisation's ε₁ first rises through zero at 3.22 eV, but with an ε₂ of 11 that is too damped to count as a plasmon. The lowest zero that is sharp, or has little loss, is the plasmon at 19.04 eV.", "Up to 8 eV, the mean ε₂ of the transitions between bands has a local peak of 15 at 4.5 eV. For light polarised along c, the ε₂ of the transitions between bands is already over 1 at 0.3 eV, the lowest energy that is looked at, so no onset is given. A clear window, in which it stays under 1 just above the plasmon, is looked for only where the plasmon lies under 5 eV.", "At 633 nm, by axis, ε is 7.2 + 26i across c and −8.5 + 18i along c. Depending on the polarisation, it reflects 54% across c and 63% along c, a contrast of 9 points.", "Between 0.5 and 5 eV, a small sphere of it in water absorbs with its most prominent peak at 3.80 eV, where its cross-section for each volume is 40 μm² per μm³ and ε is −2.4 + 7.9i for the polarisation that absorbs most. By 5 eV that cross-section has risen further, to 53. The sphere's plasmon needs ε₁ near −3.5 and a small ε₂.", "From 0.61 eV to 3.22 eV, ε₁ is negative for one polarisation and positive for another, and that is the widest of several such stretches. But to count as hyperbolic it has to be larger in size than ε₂ in both, and no such range is 0.05 eV wide. Within that stretch it comes nearest at 1.62 eV, where ε is 14 + 22i across c and −14 + 22i along c.", "The remaining notes are on the crystal's structure and ground state.", "The crystal lies 75 meV per atom above another structure of this formula, one from Alexandria in space group F-43m."]}, "run_times": {"this_property": ["r²SCAN single point with independent-particle optics (6 atoms, 800 k-points, 92 bands, k·p interpolation between the k-points): 65 s on 4 vCPUs (Intel Xeon)."]}}